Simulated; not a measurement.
{"property": "hyperfine couplings of a paramagnetic defect, as ESR and ENDOR would see them", "host": "rock-salt MgO", "formula": "MgO", "defect": "B on a site of Mg next to Li on a site of Mg", "symbol": "B_Mg–Li_Mg", "charge": -1, "spin_S": "1/2", "method": "Every coupling is calculated by DFT, and not measured, in the plane-wave PAW program VASP 6.6.1 (a patched build), with the tensors as in Szász, Hornos, Marsman and Gali (Phys. Rev. B 88, 075202). Each is under its method's name: the screened hybrid HSE06; DD-PBE0, an unscreened hybrid with a share of 1/ε∞ = 0.333 of exact exchange (with ε∞ from r²SCAN in our DFT code); the meta-GGA r²SCAN; or the GGA PBEsol. With less exact exchange a trapped carrier tends to spread further. The cell has 160 sites, on r²SCAN's lattice from our DFT code, with the Γ point alone, a cutoff of 435 eV and the PAW files B, Li_sv_GW, Mg_pv and O. The starting structure and the spin came from an earlier search over sites, shapes and spins, in r²SCAN and HSE06 in our DFT code. HSE06 relaxed it at that spin, aiming at forces under 0.05 eV/Å. Each method was then made self-consistent at that one structure and spin, from HSE06's orbitals. The contact term includes VASP's perturbative term for the core's polarisation at B and O, which VASP finds with a GGA's potential in every method. It leaves out the frozen core's polarisation at Mg. The calculation is scalar-relativistic, with no spin–orbit coupling, and so has no g shift and no orbital term. It has no vibrations either. Nuclear spins, moments and abundances are from EasySpin's table, after Stone (IAEA INDC(NDS)-0658 and 0650).", "lab_check": "For nuclei other than transition-metal guests' own, the method passed its check against 73 measured couplings of 45 centres: HSE06's median error in a coupling's size was 7%, with 65 within 30%. DD-PBE0's was 7%, r²SCAN's 10% and PBEsol's 19%. HSE06's median error in 16 measured quadrupole couplings' sizes was 8%, and 58 of 71 centres had the point group of their source's model. Signs weren't checked, and many of the measured values were read from abstracts or from others' tables. Another 8 measured centres have no finished calculation.", "known_error": "In tests in HSE06 on a few centres, the largest coupling of the atom with the most spin changed by up to 7% in a cell twice as large (5 centres, in SiC, AlN, Si₃N₄ and HfO₂), by up to 3% with a higher cutoff and finer grids (9 centres), and by under 1% when relaxed further (10). In the first two of those tests, weaker couplings changed by up to 11% and 6%. All of those were at the Γ point. For five more centres in smaller cells of InGaZnO₄, In₂O₃ and ZnO, three of them at a mean-value point, the higher cutoff and finer grids changed none by over 4%. In narrower gaps the spin reaches further, and the errors are larger: for Se⁺ in Si, in PBEsol, 512 sites on a mesh changed the nearest Si's coupling by about 20%, and a weaker one by over a factor of two. Each PAW file was tested on a few small radicals or free ions, against all-electron X2C in PySCF in the same functional, with the coupling's operator by our own code. Each isotope below has VASP's error in a for the worst test with s-like spin, and for the worst with pure p or d spin, whose a comes from polarisation alone, where there was such a test. Those errors are percentages of the all-electron HSE06 value, and a positive one lies on the side away from zero. With p or d spin, much of r²SCAN's and PBEsol's difference from HSE06 in a is this error in the core's treatment, so b and the atoms' spins compare the functionals more fairly. The field gradients weren't tested in that way. Quadrupole couplings of B, Zn, Ga, Ge and In may be somewhat off. Searching 61 defects again, with three times the random moves, found a lower state at 7 of their 183 stable charges (4%).", "definitions": "Couplings are for H = S·A·I, with the state's whole spin S, and include the sign of the isotope's magnetic moment. The isotropic part a is the contact term. The axial part b is half of the dipolar principal value of largest size, so an axial tensor has a + 2b along its axis and a − b across it. At g = 2, 28.0 MHz splits a line by 1 mT. Vzz is the electric field gradient's principal value of largest size, and η is |Vxx − Vyy|/|Vzz|. In the methods other than HSE06, b and Vzz are from the principal values whose axes lie nearest to HSE06's. An atom's spin is the net spin, in electrons, of all the space that is nearer to it than to any other atom, so a vacancy's is shared among its neighbours. The parts by angular momentum are those within its PAW sphere, which misses much of a diffuse orbital and can take in some of a neighbour's. Places are in Å from the defect's middle. They and the axes are in the Cartesian frame of the primitive cell below. A small v is a vacancy.", "notes": ["The quadrupole coupling of Li may be somewhat too large. "], "structure_in_HSE06": {"in_words": "One B lies 0.73 Å from a 6-fold site of Mg, with 3 O at 1.51 to 1.58 Å, 1 Li at 2.50 Å and 2 Mg at 2.51 Å. One Li lies on a 6-fold site of Mg, with 6 O at 2.06 to 2.18 Å and 1 B at 2.50 Å. Those two atoms are 2.50 Å apart.", "atoms_as_element_x_y_z_spin": ["B -0.88 -0.88 -0.18 0.65", "Li 0.88 0.88 0.18 0.00", "O 0.57 -1.23 0.09 0.05", "O -1.23 0.57 0.09 0.05", "O -1.21 -1.21 -1.69 0.04", "O 0.79 2.93 0.19 0.00", "O 2.94 0.79 0.19 0.00", "O 0.78 0.78 2.35 0.00", "O 0.82 0.82 -2.00 0.00", "Mg 0.85 -1.26 -1.96 0.01", "Mg -1.26 0.85 -1.96 0.01", "O -1.32 -1.32 2.50 0.04", "O -3.61 -1.32 0.20 0.04", "O -1.32 -3.61 0.20 0.04", "Mg 2.88 2.87 0.20 0.00", "Mg 0.79 2.85 2.27 0.00", "Mg 2.85 0.79 2.27 0.00", "Mg 2.87 0.81 -1.89 0.00", "Mg 0.81 2.88 -1.89 0.00"]}, "spin_on_all_atoms_by_element": {"HSE06": {"B": 0.65, "Li": 0.0, "Mg": 0.06, "O": 0.29}, "DD-PBE0": {"B": 0.67, "Li": 0.0, "Mg": 0.04, "O": 0.28}, "r²SCAN": {"B": 0.65, "Li": 0.0, "Mg": 0.06, "O": 0.29}, "PBEsol": {"B": 0.52, "Li": 0.01, "Mg": 0.15, "O": 0.32}}, "isotopes": {"¹¹B": {"I": "3/2", "γ/2π_MHz/T": 13.663, "Q_barn": 0.04059, "natural_abundance_percent": 80.1, "tests_on_radicals": {"with s-like spin": {"all_electron_a_in_HSE06_MHz": 375, "VASP's_error_percent": {"HSE06": 1, "r²SCAN": 2, "PBEsol": 4}}, "with pure p spin": {"all_electron_a_in_HSE06_MHz": -22.0, "VASP's_error_percent": {"HSE06": 99, "r²SCAN": -81, "PBEsol": 5}}, "VASP's_error_in_b_in_HSE06_percent": 2}}, "⁷Li": {"I": "3/2", "γ/2π_MHz/T": 16.548, "Q_barn": -0.04, "natural_abundance_percent": 92.41, "tests_on_radicals": {"with s-like spin": {"all_electron_a_in_HSE06_MHz": 385, "VASP's_error_percent": {"HSE06": -5, "r²SCAN": -7, "PBEsol": -4}}}}, "¹⁷O": {"I": "5/2", "γ/2π_MHz/T": -5.774, "Q_barn": -0.0256, "natural_abundance_percent": 0.038, "tests_on_radicals": {"with s-like spin": {"all_electron_a_in_HSE06_MHz": -275, "VASP's_error_percent": {"HSE06": 3, "r²SCAN": 15, "PBEsol": 6}}, "with pure p spin": {"all_electron_a_in_HSE06_MHz": -58.8, "VASP's_error_percent": {"HSE06": 5, "r²SCAN": 69, "PBEsol": 19}}, "VASP's_error_in_b_in_HSE06_percent": 2}}, "²⁵Mg": {"I": "5/2", "γ/2π_MHz/T": -2.608, "Q_barn": 0.199, "natural_abundance_percent": 10.0, "tests_on_radicals": {"with s-like spin": {"all_electron_a_in_HSE06_MHz": -177, "VASP's_error_percent": {"HSE06": 0, "r²SCAN": -6, "PBEsol": 0}}, "VASP's_error_in_b_in_HSE06_percent": 1}}}, "about_the_shells": "No symmetry was imposed on the runs. The approximate point group has those of the crystal's operations that keep the nearby atoms within 0.07 Å (0.2 Å in a flexible network, if its bonds match), and the main spins and their couplings within 15%, in HSE06 or on a mesh if one was run. Spins and tensors are averaged over it, since the supercell and its k-point often have less symmetry than the defect. Where they split like nuclei by more than that, the group found is too low. A shell is the nuclei of one element that lie about as far from the defect's middle and whose principal values match within about 5% of the largest, by symmetry or by chance. Its values are their mean, and its place, neighbours and axis are those of one of them. Only the defect's own atoms, those with the most spin and the most strongly coupled are given, and none that lies nearly as close to the defect's image in the next cell. The values are for one frozen structure, whose spin can be gathered on fewer atoms than ESR finds. A real centre that hops or tunnels between like distortions shows their average, and one on another of the host's sites may differ.", "approximate_point_group": "Cs", "shells": [{"nucleus": "¹¹B", "count": 1, "role": "the defect's own and the one with the most spin in HSE06", "place_Å": "-0.88 -0.88 -0.18", "neighbours": "3 O at 1.51 to 1.58 Å, 1 Li at 2.50 Å and 2 Mg at 2.51 Å", "spin_on_each_atom": {"HSE06": 0.653, "DD-PBE0": 0.669, "r²SCAN": 0.648, "PBEsol": 0.524}, "spin_in_its_sphere_in_HSE06": {"s": 0.124, "p": 0.273}, "isotropic_a_MHz": {"HSE06": 629, "DD-PBE0": 641, "r²SCAN": 668, "PBEsol": 525}, "core's_part_of_a_in_HSE06_MHz": -35.6, "axial_b_MHz": {"HSE06": 37.8, "DD-PBE0": 39.0, "r²SCAN": 37.8, "PBEsol": 29.2}, "principal_values_in_HSE06_MHz": [705, 592, 591], "axis_of_b_in_HSE06": "0.59 0.59 -0.55", "quadrupole_coupling_eQVzz/h_MHz": {"HSE06": -1.44, "DD-PBE0": -1.57, "r²SCAN": -1.49, "PBEsol": -0.63}, "η_in_HSE06": 0.53}, {"nucleus": "⁷Li", "count": 1, "role": "the defect's own", "place_Å": "0.88 0.88 0.18", "from_the_nearest_atom_with_the_most_spin_Å": 2.5, "neighbours": "6 O at 2.06 to 2.18 Å and 1 B at 2.50 Å", "spin_on_each_atom": {"HSE06": 0.004, "DD-PBE0": 0.004, "r²SCAN": 0.004, "PBEsol": 0.005}, "isotropic_a_MHz": {"HSE06": 3.1, "DD-PBE0": 2.65, "PBEsol": 5.28}, "axial_b_MHz": {"HSE06": 0.87, "DD-PBE0": 0.9, "r²SCAN": 0.85, "PBEsol": 0.68}, "principal_values_in_HSE06_MHz": [4.83, 2.49, 1.98], "axis_of_b_in_HSE06": "0.71 0.71 0.05", "quadrupole_coupling_eQVzz/h_MHz": {"HSE06": 0.02, "DD-PBE0": 0.02, "r²SCAN": 0.02, "PBEsol": 0.01}}, {"nucleus": "¹⁷O", "count": 1, "place_Å": "-1.21 -1.21 -1.69", "from_the_nearest_atom_with_the_most_spin_Å": 1.58, "neighbours": "1 B at 1.58 Å and 5 Mg at 2.08 to 2.36 Å", "spin_on_each_atom": {"HSE06": 0.043, "DD-PBE0": 0.043, "r²SCAN": 0.041, "PBEsol": 0.038}, "spin_in_its_sphere_in_HSE06": {"s": 0.007, "p": 0.018}, "isotropic_a_MHz": {"HSE06": -67.6, "DD-PBE0": -64.6, "r²SCAN": -74.1, "PBEsol": -77.3}, "core's_part_of_a_in_HSE06_MHz": 2.32, "axial_b_MHz": {"HSE06": -5.52, "DD-PBE0": -5.83, "r²SCAN": -5.5, "PBEsol": -4.15}, "principal_values_in_HSE06_MHz": [-78.6, -62.1, -61.9], "axis_of_b_in_HSE06": "-0.46 -0.46 0.76", "quadrupole_coupling_eQVzz/h_MHz": {"HSE06": -4.42, "DD-PBE0": -4.41, "r²SCAN": -4.4, "PBEsol": -4.41}, "η_in_HSE06": 0.07}, {"nucleus": "¹⁷O", "count": 2, "place_Å": "0.57 -1.23 0.09", "from_the_nearest_atom_with_the_most_spin_Å": 1.51, "neighbours": "1 B at 1.51 Å, 4 Mg at 2.07 to 2.33 Å and 1 Li at 2.13 Å", "spin_on_each_atom": {"HSE06": 0.047, "DD-PBE0": 0.048, "r²SCAN": 0.046, "PBEsol": 0.042}, "spin_in_its_sphere_in_HSE06": {"s": 0.006, "p": 0.024}, "isotropic_a_MHz": {"HSE06": -61.5, "DD-PBE0": -59.5, "r²SCAN": -68.0, "PBEsol": -68.2}, "core's_part_of_a_in_HSE06_MHz": 3.67, "axial_b_MHz": {"HSE06": -7.05, "DD-PBE0": -7.36, "r²SCAN": -7.02, "PBEsol": -5.49}, "principal_values_in_HSE06_MHz": [-75.6, -54.8, -54.2], "axis_of_b_in_HSE06": "0.76 0.48 -0.44", "quadrupole_coupling_eQVzz/h_MHz": {"HSE06": -4.58, "DD-PBE0": -4.59, "r²SCAN": -4.54, "PBEsol": -4.49}, "η_in_HSE06": 0.21}, {"nucleus": "¹⁷O", "count": 1, "place_Å": "-1.31 -1.32 2.50", "from_the_nearest_atom_with_the_most_spin_Å": 2.75, "neighbours": "5 Mg at 1.96 to 2.05 Å", "spin_on_each_atom": {"HSE06": 0.043, "DD-PBE0": 0.043, "r²SCAN": 0.042, "PBEsol": 0.04}, "spin_in_its_sphere_in_HSE06": {"s": 0.005, "p": 0.021}, "isotropic_a_MHz": {"HSE06": -45.6, "DD-PBE0": -44.7, "r²SCAN": -47.3, "PBEsol": -49.5}, "core's_part_of_a_in_HSE06_MHz": 2.93, "axial_b_MHz": {"HSE06": -4.72, "DD-PBE0": -4.86, "r²SCAN": -4.95, "PBEsol": -4.04}, "principal_values_in_HSE06_MHz": [-55.1, -40.9, -40.9], "axis_of_b_in_HSE06": "-0.01 -0.01 1.00", "quadrupole_coupling_eQVzz/h_MHz": {"HSE06": 1.6, "DD-PBE0": 1.63, "r²SCAN": 1.52, "PBEsol": 1.23}, "η_in_HSE06": 0.13}, {"nucleus": "¹⁷O", "count": 2, "place_Å": "-3.61 -1.32 0.20", "from_the_nearest_atom_with_the_most_spin_Å": 2.8, "neighbours": "5 Mg at 1.96 to 2.05 Å", "spin_on_each_atom": {"HSE06": 0.039, "DD-PBE0": 0.039, "r²SCAN": 0.038, "PBEsol": 0.036}, "spin_in_its_sphere_in_HSE06": {"s": 0.004, "p": 0.018}, "isotropic_a_MHz": {"HSE06": -40.3, "DD-PBE0": -39.4, "r²SCAN": -41.9, "PBEsol": -44.8}, "core's_part_of_a_in_HSE06_MHz": 2.54, "axial_b_MHz": {"HSE06": -4.16, "DD-PBE0": -4.3, "r²SCAN": -4.38, "PBEsol": -3.54}, "principal_values_in_HSE06_MHz": [-48.7, -36.2, -36.2], "axis_of_b_in_HSE06": "1.00 0.00 0.01", "quadrupole_coupling_eQVzz/h_MHz": {"HSE06": 1.66, "DD-PBE0": 1.69, "r²SCAN": 1.59, "PBEsol": 1.32}, "η_in_HSE06": 0.11}, {"nucleus": "¹⁷O", "count": 2, "place_Å": "2.89 -1.31 -1.90", "from_the_nearest_atom_with_the_most_spin_Å": 4.16, "neighbours": "6 Mg at 2.04 to 2.12 Å", "spin_on_each_atom": {"HSE06": 0.003, "DD-PBE0": 0.002, "r²SCAN": 0.003, "PBEsol": 0.004}, "spin_in_its_sphere_in_HSE06": {"s": 0.001, "p": 0.001}, "isotropic_a_MHz": {"HSE06": -6.02, "DD-PBE0": -4.76, "r²SCAN": -7.3, "PBEsol": -14.4}, "core's_part_of_a_in_HSE06_MHz": 0.07, "axial_b_MHz": {"HSE06": -0.33, "DD-PBE0": -0.33, "r²SCAN": -0.36, "PBEsol": -0.27}, "principal_values_in_HSE06_MHz": [-6.68, -5.7, -5.68], "axis_of_b_in_HSE06": "0.81 -0.11 -0.57", "quadrupole_coupling_eQVzz/h_MHz": {"HSE06": -0.23, "DD-PBE0": -0.22, "r²SCAN": -0.23, "PBEsol": -0.25}, "η_in_HSE06": 0.13}, {"nucleus": "²⁵Mg", "count": 2, "place_Å": "-1.26 0.85 -1.96", "from_the_nearest_atom_with_the_most_spin_Å": 2.51, "neighbours": "6 O at 2.04 to 2.14 Å and 1 B at 2.51 Å", "spin_on_each_atom": {"HSE06": 0.006, "DD-PBE0": 0.005, "r²SCAN": 0.006, "PBEsol": 0.009}, "spin_in_its_sphere_in_HSE06": {"s": 0.002, "d": 0.001}, "isotropic_a_MHz": {"HSE06": -3.81, "DD-PBE0": -3.17, "r²SCAN": -3.98, "PBEsol": -6.8}, "axial_b_MHz": {"HSE06": -0.14, "DD-PBE0": -0.15, "r²SCAN": -0.13, "PBEsol": -0.12}, "principal_values_in_HSE06_MHz": [-4.1, -3.71, -3.64], "axis_of_b_in_HSE06": "0.04 -0.69 0.73", "quadrupole_coupling_eQVzz/h_MHz": {"HSE06": -1.68, "DD-PBE0": -1.69, "r²SCAN": -1.6, "PBEsol": -1.28}, "η_in_HSE06": 0.39}], "agreement_between_methods": {"about": "Each is against HSE06. The overlap is 1 − Σ|s − s′|/Σ(|s| + |s′|) over all atoms, and is 1 where their spins are the same. The counts and the mean are over the shells above that have a principal value of 5 MHz or more in HSE06, and the mean is of the changes' sizes, in the principal value whose axis lies nearest to that of HSE06's largest.", "DD-PBE0": {"overlap_of_the_atoms'_spins": 0.98, "shells_with_the_same_sign_of_a": "6 of 6", "same_strongest_shell": true, "mean_change_in_the_largest_principal_value_percent": 5}, "r²SCAN": {"overlap_of_the_atoms'_spins": 0.98, "shells_with_the_same_sign_of_a": "6 of 6", "same_strongest_shell": true, "mean_change_in_the_largest_principal_value_percent": 8}, "PBEsol": {"overlap_of_the_atoms'_spins": 0.85, "shells_with_the_same_sign_of_a": "6 of 6", "same_strongest_shell": true, "mean_change_in_the_largest_principal_value_percent": 28}}, "host_crystal": {"space_group": "Fm-3m", "primitive_cell_Å": ["2.1019 -2.1019 0.0000", "-2.1019 0.0000 -2.1019", "2.1019 2.1019 0.0000"], "supercell_matrix": [[1, 4, 5], [-1, -2, 3], [3, -2, -1]], "nearest_image_Å": 12.6}, "run_times": ["a rough start in PBEsol or PBEsol+U, an HSE06 relaxation, and the couplings in HSE06 and then in the three other methods, in VASP (160 atoms): 4,710 s on 16 vCPUs (Intel Xeon)."]}